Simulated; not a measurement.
{"formula": "Mg2Ag6In", "space_group": "P4_2/mnm", "property": "plasma frequency and Fermi velocity", "method": {"name": "r²SCAN", "program": "The DFT code and BoltzTraP2 26.3.1", "known_error": "In our tests on 28 metals, its plasma frequencies missed the measured ones by 13% in the median and were mostly too high, most of all in the magnets Fe and FeSn, at 1.7 and 2.6 times the measured."}, "notes": ["BoltzTraP2 interpolated the bands from 2838 irreducible k-points. The sums over the Fermi surface are at 300 K, without spin–orbit coupling. The plasma frequency is Drude's, unscreened. All electrons are taken to have one mean free path λ, which isn't calculated. Correlations that make electrons heavier are left out."], "values": {"plasma_frequency_eV": 6.69, "rms_fermi_velocity_1e5_m_per_s": 10.4, "resistivity_times_mean_free_path_1e-16_ohm_m2": 12.1, "lowest_plasma_frequency_eV": 6.6, "highest_plasma_frequency_eV": 6.85, "resistivity_times_mean_free_path_along_best_axis_1e-16_ohm_m2": 11.3, "resistivity_times_mean_free_path_along_worst_axis_1e-16_ohm_m2": 12.6}, "structure": {"cell": {"a": 8.719, "c": 4.265}, "sites": [["Mg", "4f", 0.3171, 0.3171, 0], ["Ag", "4g", 0.3428, 0.6572, 0], ["Ag", "8i", 0.011, 0.664, 0], ["In", "2a", 0, 0, 0]], "relaxed_in": "r²SCAN", "starting_structure": "a calculated one from the Alexandria database"}, "ground_state": {"method": "r²SCAN", "program": "dft", "energy_above_hull_meV_per_atom": 8, "magnetic_order": "none"}, "notes_on_the_results": {"notes": ["The plasma frequency is 6.60 eV in the ab plane and 6.85 along c, with a root mean square of 6.69. On their own k-mesh, these sums have 0.29 states per eV and atom at the Fermi level.", "The resistivity times λ is 12.6 × 10⁻¹⁶ Ω m² in the ab plane and 11.3 along c, with a harmonic mean of 12.1."]}, "run_times": {"this_property": ["r²SCAN single point with band energies, 16 runs (18 atoms, 160 k-points): from 21 s (bands at 36 k-points) to 1.9 min (bands at 320 k-points) on 16 vCPUs, summing to 16 min.", "BoltzTraP2, band interpolation and Boltzmann transport, 6 runs (18 atoms): from 11 s (8 bands, 36 irreducible k-points) to 92 s (9 bands, 2,838 irreducible k-points) on 4 vCPUs (AMD EPYC), summing to 3.3 min.", "Together these used 4.6 vCPU-hours."]}}